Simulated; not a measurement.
{"formula": "Bi2NiO6", "space_group": "Pnnm", "property": "lattice thermal conductivity", "of": {"temperature_K": 600}, "method": {"name": "the phonons' Boltzmann equation with three-phonon, four-phonon and isotope scattering but none by spins, and wave-like tunnelling between branches, on forces from r²SCAN+U", "program": "The DFT code, phono3py 4.13 and FourPhonon 1.3, with our own scripts for the force constants", "known_error": "In our test of r²SCAN near 300 K on 44 crystals that are bonded in three dimensions, it lay typically 13% above single crystals' measured values and 50% above polycrystals', and one in ten was off by a factor of 2. None of those was a metal or a magnet, or held hydrogen."}, "notes": ["The crystal is taken as perfectly ordered, and any mixing of its elements on one kind of site, as in a solid solution, would usually lower the conductivity, and greatly if their masses differ widely.", "The conductivity is a mean over directions, for the perfect lattice as it is at 0 K, whether or not that survives to this temperature.", "The force constants were fitted to the forces in 40 randomly displaced supercells, without the long-range forces of Born charges, for which the crystal's gap in r²SCAN+U is too narrow.", "The strongest bonds set the cubic forces' share, which says little of a loosely held atom.", "The carriers' medians are weighted by the heat that each mode carries, and that of the free path needn't be the product of the other two. These medians follow whichever modes still carry the heat, so more scattering can raise them.", "The carriers' speed along a direction is only its part that way, and the figures that name no direction are of the mean.", "Branches are counted from the lowest at each wavevector.", "The phonons' mesh has 405 wavevectors, and a listed mode's share of the heat is that of all its equivalent wavevectors together. The modes nearest Γ also stand for the longer waves that the mesh misses, so their shares, and those of the lowest frequencies, depend on the mesh.", "Tunnelling between branches is in the conductivity, and is left out of the shares of the heat and of the medians.", "The grains' walls are taken to scatter every phonon. The values by axis within one grain have the bulk crystal's tunnelling.", "The heat capacity and the diffusivity too are the vibrations' alone.", "Wavevectors q are in the reciprocal axes of the conventional cell.", "The vibrations are calculated without spin–orbit coupling, which can shift them with such heavy atoms.", "The remaining notes are on the crystal's structure and ground state.", "In our tests on oxides of divalent Mn or Ni, the gap in r²SCAN with a U was mostly too narrow, by up to 1.8 eV.", "r²SCAN+U can choose the wrong magnetic order, or give one to a crystal that really has none."], "caution": "The crystal's structure or ground state is in some doubt; see the notes after the results.", "structure": {"cell": {"a": 4.893, "b": 5.418, "c": 8.948}, "sites": [["Bi", "4e", 0, 0, 0.1867], ["Ni", "2c", 0, 0.5, 0], ["O", "4g", 0.1968, 0.178, 0], ["O", "8h", 0.2313, 0.6646, 0.1632]], "relaxed_in": "r²SCAN+U (U = 2.4 eV on Ni)", "starting_structure": "a calculated one from the Alexandria database"}, "values": {"conductivity_W_per_m_K": 5.9, "conductivity_by_axis_W_per_m_K": {"a": 4.2, "b": 8.9, "c": 4.7}, "isotopically_pure_conductivity_W_per_m_K": 5.9, "conductivity_in_100_nm_grains_W_per_m_K": 4.0, "conductivity_by_axis_within_one_100_nm_grain_W_per_m_K": {"a": 2.9, "b": 6.0, "c": 3.1}, "frequency_below_which_heat_is_carried_in_100_nm_grains_cm-1": {"50%": 71, "90%": 139}, "percent_of_heat_by_the_lowest_three_branches_in_100_nm_grains": 53, "lattice_thermal_diffusivity_mm2_per_s": 2.0, "isochoric_heat_capacity_MJ_per_m3_K": 2.95, "heat_carriers": {"median_free_path_nm": 37, "median_speed_km_per_s": 2.6, "median_lifetime_ps": 12, "percent_of_heat_capacity_that_carries_half_the_heat": 0.9}, "heat_carriers_along_the_best_direction": {"median_speed_km_per_s": 2.2, "median_lifetime_ps": 12, "percent_of_heat_capacity_that_carries_half_the_heat": 0.62}, "heat_carriers_along_the_worst_direction": {"median_speed_km_per_s": 1.8, "median_lifetime_ps": 14, "percent_of_heat_capacity_that_carries_half_the_heat": 0.5}, "frequency_below_which_heat_is_carried_cm-1": {"50%": 61, "90%": 115}, "percent_of_heat_by_frequency_cm-1": {"0 to 40": 30, "40 to 60": 19, "60 to 80": 22, "80 to 100": 14, "100 to 120": 6, "120 to 140": 3, "140 to 160": 1, "160 to 180": 1, "over 180": 4}, "percent_of_heat_by_branch": {"1": 21, "2": 21, "3": 20, "4": 12, "5": 13, "6": 3, "7 to 54": 10}, "modes_that_carry_the_most_heat": [{"branch": 3, "at": "q = (0, 1/9, 0)", "equivalent_wavevectors": 2, "frequency_cm-1": 38, "speed_km_per_s": 5.5, "lifetime_ps": 56, "percent_of_heat": 4.2}, {"branch": 3, "at": "q = (1/9, 1/9, 0)", "equivalent_wavevectors": 4, "frequency_cm-1": 51, "speed_km_per_s": 5.0, "lifetime_ps": 28, "percent_of_heat": 3.4}, {"branch": 3, "at": "q = (0, 0, 1/5)", "equivalent_wavevectors": 2, "frequency_cm-1": 38, "speed_km_per_s": 5.0, "lifetime_ps": 38, "percent_of_heat": 2.7}, {"branch": 4, "at": "q = (1/9, 1/9, 1/5)", "equivalent_wavevectors": 8, "frequency_cm-1": 62, "speed_km_per_s": 4.2, "lifetime_ps": 14, "percent_of_heat": 2.2}, {"branch": 3, "at": "q = (1/9, 0, 0)", "equivalent_wavevectors": 2, "frequency_cm-1": 27, "speed_km_per_s": 3.5, "lifetime_ps": 52, "percent_of_heat": 1.9}, {"branch": 1, "at": "q = (1/9, 1/9, 1/5)", "equivalent_wavevectors": 8, "frequency_cm-1": 28, "speed_km_per_s": 2.4, "lifetime_ps": 36, "percent_of_heat": 1.8}, {"branch": 2, "at": "q = (0, 1/9, 1/5)", "equivalent_wavevectors": 4, "frequency_cm-1": 31, "speed_km_per_s": 2.9, "lifetime_ps": 44, "percent_of_heat": 1.8}, {"branch": 1, "at": "q = (1/9, 1/9, 0)", "equivalent_wavevectors": 4, "frequency_cm-1": 24, "speed_km_per_s": 2.4, "lifetime_ps": 61, "percent_of_heat": 1.6}], "heat_capacity_weighted_anharmonic_linewidth_percent_of_frequency": 2.6, "cubic_forces_at_classical_thermal_displacements_percent_of_harmonic": 22, "four_phonon_percent_of_heat_carrying_phonons_scattering": 8, "tunnelling_percent_of_conductivity": 4}, "ground_state": {"method": "r²SCAN+U", "program": "dft", "energy_above_hull_meV_per_atom": 45, "magnetic_order": "antiferromagnetic"}, "notes_on_the_results": {"notes": ["The forces are those of the antiferromagnetic state that was calculated, at 0 K. Its spins or orbitals then have less symmetry than the crystal, so the fit averages the force constants over their domains, and misses the harmonic forces by 2.0%. Heat that the spins carry is left out, and so is their scattering of phonons. That scattering would lower the lattice's part, above all where the spins are disordered. In our test at 300 K, MnF₂, MnO and MnTe, and NiO and Fe₂O₃ with a U, came out at 0.7 to 1.4 times their measured conductivities, but Cr₂O₃ at 3.4 times.", "The conductivity would be 8% higher without four-phonon scattering, and unchanged in the relaxation-time approximation.", "Our own correction for the longest sound waves, which phono3py's mesh samples poorly, gives 13% of the conductivity.", "Tunnelling isn't calculated again for the mean values without four-phonon scattering, with one isotope of each element and in grains, but is held at 0.26 W/(m K).", "By the fitted force constants, the lowest optical mode at Γ is 52 cm⁻¹, moving the atoms mostly along a, with 91% of its kinetic energy on Bi; and the lowest mode of the waves that double the cell, at q = (0, 0, 1/2), is 37 cm⁻¹, moving the atoms mostly along a, with 82% of its kinetic energy on Bi and 12% on O. Under 40 cm⁻¹ the fit can be off by tens of cm⁻¹, and can hide a weak instability.", "A separate calculation of its harmonic spectrum, by frozen waves, found no imaginary mode at its own wavevectors.", "The remaining notes are on the crystal's structure and ground state.", "Another structure of this formula, one from the Materials Project in space group P4_2/mnm, lies 32 meV per atom below the crystal.", "The ground state's band edges weren't searched for again with spin–orbit coupling, so its gap with that may be too wide."]}, "run_times": {"this_property": ["Drawing of randomly displaced supercells: 3 s on 4 vCPUs (Intel Xeon).", "r²SCAN+U single point, 40 runs (spin-polarised): from 2.6 min (108 atoms, 18 k-points) to 10 min (144 atoms, 20 k-points) on 16 vCPUs (AMD EPYC), summing to 4.9 h.", "r²SCAN+U single point, 4 runs (spin-polarised): from 6.8 min (108 atoms, 48 k-points) to 14 min (180 atoms, 32 k-points) on 32 vCPUs (AMD EPYC), summing to 44 min.", "phono3py and FourPhonon, phonon Boltzmann transport with three-phonon scattering and randomly sampled four-phonon processes, after a fit of force constants to given forces (18 atoms, 405 three-phonon q-points): 2.9 min on 16 vCPUs (Intel Xeon).", "Together these used 102 vCPU-hours."]}}